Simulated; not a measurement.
{"material": "amorphous SiO₂/largely crystalline HfO₂ with an oxide layer of 50% Al and 50% In", "family": "dipole layers between amorphous silica and largely crystalline hafnia", "design": {"dopant": "Al", "codopant": "In", "share": 50}, "added_cations_1e14_per_cm2": {"Al": 3.63, "In": 3.63}, "method": "Learned potentials made this structure. NEP89 quenched the two films, and PET-MAD relaxed them, and then, with every mass set to 25 u, melted the middle of the stack at 5000 K, held it at 3200 K for 4.5 ps, cooled it to 1400 K in 9 ps and then to 100 K, and relaxed it. r²SCAN at 500 eV (PAW, Γ point, dipole correction) then relaxed it for up to 12 steps, towards 0.12 eV/Å. Atoms tagged 0 stayed where the potentials put them, and those tagged 2 moved as one body. The undoped stacks' and crystalline oxides' values were calculated beforehand in the DFT code, with the same PAW files. A threshold shift is the vacuum step of a blank, which is the same stack with a layer of HfO₂, less this stack's.", "check_against_measurements": "This method missed its check: for six elements, differences between mean shifts were 0.32 V off, where 0.25 was allowed and predicting no change gives 0.44. That supports a large change's direction, and not its size. The other quantities are unchecked. Measured with Al alone, in other stacks: +40 mV for each 10¹⁴/cm² (Suarez-Segovia et al., IEEE Electron Device Letters), and +0.12 V for 0.56 nm of its oxide (Zheng et al., IEEE Transactions on Electron Devices, 2022). No measured shift was compared for In.", "limits": "There is no silicon channel, gate metal or fixed charge, and the layer was put at the interface by hand. The potentials have no explicit long-range electrostatics. PET-MAD's energies favour large dipoles more than r²SCAN's do, so it probably exaggerates differences between layers. The slab's free faces can set its gap. The melt's height is fixed by an assumed volume for each oxide, which the added thickness mostly repeats.", "note": "This is one small glass. Its step scatters from glass to glass by 0.6 to 1.2 V, depending on the layer, so only the mean of many is a prediction. A state's shares are as the DFT code divides it among the atoms, and another division would give other shares.", "zero_of_the_shifts": "The blank only adds HfO₂ to HfO₂, which should shift nothing, yet its vacuum step lies 0.26 ± 0.05 V from that of the stack with no layer, for an unknown cause. So the zero of these shifts is unsure by about that much, and those from the blank were mostly more negative than the measured ones.", "threshold_shift_of_all_cells_V": {"mean": 0.037, "standard_error": 0.075, "cells": 128, "mean_from_the_stack_with_no_layer": 0.302}, "r2SCAN": {"vacuum_step_hafnia_less_silica_eV": -1.996, "slab_gap_eV": 3.249, "highest_filled_state_shares": {"Si": 0.0, "O": 0.94, "Hf": 0.04, "Al": 0.01, "In": 0.01}, "lowest_empty_state_shares": {"Si": 0.01, "O": 0.5, "Hf": 0.09, "Al": 0.01, "In": 0.38}, "threshold_shift_V": -0.096, "largest_force_left_eV_per_angstrom": 0.077, "dopants": {"Al": {"effective_coordination_number": 4.12, "oxygen_bond_angstrom": 1.782, "share_of_its_oxygens_on_Si": 0.29, "share_of_its_oxygens_on_Hf": 0.82}, "In": {"effective_coordination_number": 4.75, "oxygen_bond_angstrom": 2.131, "share_of_its_oxygens_on_Si": 0.29, "share_of_its_oxygens_on_Hf": 0.82}}, "Si_O_Si_bridges": 43, "oxygens_on_one_Si": 10, "O_O_bonds": 0}, "structure_from_the_learned_potentials": {"cell_angstrom": [10.5, 10.5, 29.0], "elements": "Si O Si Si Si O O O O Si O O Si O O O O O Si O O Si O O Si Si O Si O Si O O O O Si O O Si O Si O O O Si Si O Si Si Si O Si O O O Si O O O O O O O O Si O O O O O Si O O O Hf Hf Hf Hf Hf Hf O Hf O Hf O O O O O Hf Hf O O O O Hf O O O Hf O O O O O Hf O O O O Hf Hf Hf Hf O O O O O O O O Hf O Hf O O O Hf O O O O Hf O O O O Hf O Hf O O Hf O Al O O In O In O O O O O Al Al In O In Al O O O", "tags": "11110110001110111110001100100110001001000111100100111100011001000011011112122121111121212221122221111212121121221211221111211221112211222222122211111111111111111111", "positions_angstrom": [[8.91, 8.408, 12.168], [9.304, 9.975, 12.095], [6.109, 7.652, 11.814], [2.17, 7.063, 9.589], [8.864, 7.868, 6.506], [10.132, 1.955, 12.259], [1.228, 5.782, 9.921], [5.533, 2.681, 6.844], [7.373, 4.471, 6.204], [2.384, 2.802, 9.059], [8.548, 8.555, 16.944], [9.484, 4.319, 10.468], [5.096, 4.843, 11.949], [10.433, 10.126, 8.734], [4.675, 8.305, 12.106], [8.848, 1.161, 10.014], [7.668, 5.849, 9.596], [3.256, 1.723, 9.857], [7.863, 7.434, 9.554], [9.747, 3.645, 5.555], [7.304, 3.575, 8.648], [9.928, 2.061, 5.935], [5.776, 3.409, 12.262], [9.788, 7.548, 13.19], [4.35, 5.27, 8.964], [6.373, 3.944, 7.354], [3.866, 9.65, 9.989], [0.784, 9.171, 7.722], [3.167, 4.187, 8.844], [2.201, 4.808, 13.422], [0.982, 4.702, 12.279], [6.188, 0.344, 5.825], [8.029, 0.079, 7.67], [1.421, 7.861, 8.408], [0.594, 4.502, 10.695], [2.064, 2.247, 7.596], [4.922, 0.519, 8.178], [6.005, 1.816, 12.136], [10.311, 8.581, 6.585], [8.949, 4.845, 6.336], [3.718, 6.763, 9.043], [8.41, 6.094, 15.827], [9.038, 2.06, 17.118], [8.51, 4.559, 9.195], [4.411, 0.622, 9.694], [1.906, 10.106, 7.039], [2.13, 1.106, 6.463], [8.999, 1.007, 11.655], [5.07, 1.144, 6.677], [5.334, 5.141, 7.695], [3.396, 9.006, 11.397], [2.29, 7.897, 10.978], [5.512, 1.083, 10.795], [6.45, 7.916, 10.217], [7.746, 10.481, 6.064], [3.649, 1.097, 5.879], [9.071, 6.394, 5.831], [5.043, 4.894, 10.349], [2.455, 1.067, 14.807], [9.815, 1.931, 7.564], [0.899, 1.515, 5.464], [5.181, 1.254, 13.496], [9.45, 4.824, 7.893], [9.256, 0.728, 8.503], [8.181, 7.773, 7.991], [7.981, 8.925, 5.625], [3.636, 4.967, 12.667], [7.555, 1.455, 12.317], [8.751, 1.072, 5.347], [7.546, 7.3, 16.508], [9.028, 7.882, 10.597], [1.151, 3.144, 10.02], [2.253, 9.064, 19.56], [7.042, 9.176, 23.223], [4.665, 9.007, 16.515], [8.792, 6.592, 22.124], [5.29, 1.34, 22.122], [3.349, 4.114, 19.713], [5.29, 6.59, 22.126], [8.495, 9.148, 19.701], [6.789, 5.312, 19.485], [5.268, 1.012, 20.005], [8.455, 3.861, 16.406], [4.923, 1.936, 16.234], [1.789, 10.471, 23.593], [9.162, 1.358, 19.983], [0.045, 5.184, 21.645], [1.984, 6.412, 20.084], [0.041, 9.179, 23.224], [1.79, 6.59, 22.129], [0.038, 10.433, 21.64], [3.383, 7.577, 17.098], [1.571, 1.047, 19.921], [3.539, 10.428, 21.638], [0.041, 3.927, 23.226], [7.042, 2.454, 21.834], [1.788, 2.777, 23.65], [5.293, 6.618, 20.026], [0.305, 5.583, 19.109], [7.334, 8.322, 12.621], [8.718, 6.246, 19.965], [8.792, 8.028, 23.651], [9.892, 4.021, 14.939], [5.29, 10.469, 23.595], [6.683, 10.03, 19.598], [0.042, 7.709, 21.834], [9.568, 4.146, 18.356], [5.406, 3.848, 19.861], [8.789, 10.47, 23.599], [3.376, 0.345, 19.31], [8.792, 1.341, 22.124], [3.541, 9.177, 23.222], [0.234, 9.622, 19.693], [1.791, 8.03, 23.653], [3.212, 10.387, 17.355], [4.09, 9.429, 14.801], [7.043, 10.427, 21.638], [3.54, 7.703, 21.837], [4.98, 9.102, 18.89], [7.24, 2.974, 15.188], [1.774, 6.001, 14.459], [3.035, 2.731, 16.101], [0.04, 2.461, 21.831], [8.586, 0.164, 16.531], [3.562, 5.51, 18.375], [7.042, 7.703, 21.835], [8.788, 5.219, 23.596], [3.541, 7.424, 19.216], [6.993, 0.608, 18.026], [10.479, 7.74, 18.886], [5.291, 2.777, 23.648], [3.537, 5.176, 21.642], [10.437, 2.306, 18.716], [1.35, 3.78, 19.52], [7.038, 5.177, 21.64], [3.54, 2.454, 21.835], [5.289, 5.218, 23.598], [3.539, 3.925, 23.226], [8.792, 2.778, 23.652], [1.788, 1.342, 22.12], [10.455, 10.496, 17.943], [5.291, 8.028, 23.649], [7.041, 3.925, 23.224], [1.791, 5.22, 23.605], [8.734, 7.686, 18.788], [1.043, 5.817, 17.301], [3.6, 2.425, 18.506], [5.757, 2.436, 18.199], [2.881, 10.173, 12.352], [1.364, 0.185, 16.376], [1.31, 2.251, 17.032], [10.144, 0.452, 15.198], [6.032, 6.102, 12.341], [6.917, 4.146, 17.814], [6.154, 7.793, 15.942], [6.177, 1.626, 15.033], [2.686, 5.902, 16.719], [0.276, 2.243, 14.135], [7.017, 0.152, 15.406], [10.159, 6.038, 14.465], [3.624, 0.234, 13.785], [2.107, 3.368, 14.193], [7.273, 6.851, 18.088], [3.53, 4.572, 16.018]]}, "structure_after_r2SCAN": {"cell_angstrom": [10.5, 10.5, 29.0], "elements": "Si O Si Si Si O O O O Si O O Si O O O O O Si O O Si O O Si Si O Si O Si O O O O Si O O Si O Si O O O Si Si O Si Si Si O Si O O O Si O O O O O O O O Si O O O O O Si O O O Hf Hf Hf Hf Hf Hf O Hf O Hf O O O O O Hf Hf O O O O Hf O O O Hf O O O O O Hf O O O O Hf Hf Hf Hf O O O O O O O O Hf O Hf O O O Hf O O O O Hf O O O O Hf O Hf O O Hf O Al O O In O In O O O O O Al Al In O In Al O O O", "tags": "11110110001110111110001100100110001001000111100100111100011001000011011112122121111121212221122221111212121121221211221111211221112211222222122211111111111111111111", "positions_angstrom": [[8.956, 8.422, 12.124], [9.349, 9.985, 12.038], [6.145, 7.672, 11.797], [2.17, 7.052, 9.572], [8.864, 7.868, 6.506], [10.166, 1.974, 12.182], [1.218, 5.779, 9.886], [5.533, 2.681, 6.844], [7.373, 4.471, 6.204], [2.384, 2.802, 9.059], [8.61, 8.457, 16.695], [9.484, 4.332, 10.469], [5.167, 4.854, 11.903], [10.433, 10.126, 8.734], [4.698, 8.309, 12.072], [8.837, 1.192, 9.989], [7.67, 5.847, 9.6], [3.235, 1.702, 9.859], [7.872, 7.43, 9.541], [9.747, 3.645, 5.555], [7.304, 3.575, 8.648], [9.928, 2.061, 5.935], [5.838, 3.418, 12.213], [9.862, 7.572, 13.141], [4.35, 5.27, 8.964], [6.373, 3.944, 7.354], [3.9, 9.619, 9.941], [0.784, 9.171, 7.722], [3.167, 4.187, 8.844], [2.288, 4.78, 13.348], [0.999, 4.781, 12.265], [6.188, 0.344, 5.825], [8.029, 0.079, 7.67], [1.421, 7.861, 8.408], [0.59, 4.516, 10.679], [2.064, 2.247, 7.596], [4.922, 0.519, 8.178], [6.05, 1.829, 12.037], [10.311, 8.581, 6.585], [8.949, 4.845, 6.336], [3.718, 6.763, 9.043], [8.456, 5.998, 15.586], [9.106, 1.969, 16.876], [8.508, 4.56, 9.189], [4.4, 0.614, 9.674], [1.906, 10.106, 7.039], [2.13, 1.106, 6.463], [9.031, 1.015, 11.612], [5.07, 1.144, 6.677], [5.334, 5.141, 7.695], [3.412, 8.978, 11.338], [2.303, 7.861, 10.971], [5.548, 1.107, 10.705], [6.469, 7.933, 10.202], [7.746, 10.481, 6.064], [3.649, 1.097, 5.879], [9.071, 6.394, 5.831], [5.1, 4.896, 10.312], [2.508, 1.029, 14.647], [9.815, 1.931, 7.564], [0.899, 1.515, 5.464], [5.203, 1.226, 13.354], [9.45, 4.824, 7.893], [9.256, 0.728, 8.503], [8.181, 7.773, 7.991], [7.981, 8.925, 5.625], [3.688, 4.98, 12.57], [7.582, 1.437, 12.272], [8.751, 1.072, 5.347], [7.596, 7.212, 16.243], [9.051, 7.872, 10.569], [1.164, 3.154, 10.036], [2.317, 8.984, 19.295], [7.111, 9.112, 22.95], [4.751, 8.94, 16.273], [8.861, 6.528, 21.851], [5.359, 1.276, 21.849], [3.408, 4.074, 19.446], [5.359, 6.526, 21.852], [8.564, 9.061, 19.447], [6.849, 5.244, 19.219], [5.339, 0.934, 19.734], [8.506, 3.774, 16.177], [5.01, 1.789, 16.053], [1.858, 10.407, 23.32], [9.206, 1.288, 19.73], [0.114, 5.12, 21.372], [2.059, 6.328, 19.814], [0.11, 9.115, 22.951], [1.859, 6.526, 21.856], [0.107, 10.369, 21.367], [3.446, 7.504, 16.797], [1.638, 0.975, 19.658], [3.608, 10.364, 21.365], [0.11, 3.863, 22.953], [7.111, 2.389, 21.561], [1.858, 2.713, 23.376], [5.354, 6.546, 19.755], [0.366, 5.505, 18.845], [7.382, 8.336, 12.594], [8.779, 6.184, 19.699], [8.861, 7.964, 23.378], [9.984, 3.966, 14.772], [5.359, 10.405, 23.322], [6.757, 9.938, 19.338], [0.111, 7.645, 21.561], [9.61, 4.069, 18.125], [5.461, 3.775, 19.612], [8.858, 10.406, 23.326], [3.433, 0.268, 19.061], [8.861, 1.277, 21.851], [3.61, 9.112, 22.949], [0.295, 9.52, 19.444], [1.86, 7.966, 23.38], [3.271, 10.305, 17.121], [4.146, 9.406, 14.593], [7.112, 10.362, 21.365], [3.609, 7.639, 21.564], [5.048, 9.019, 18.608], [7.308, 2.853, 14.98], [1.901, 5.954, 14.442], [3.132, 2.631, 15.965], [0.109, 2.397, 21.558], [8.664, 0.068, 16.288], [3.628, 5.44, 18.094], [7.111, 7.639, 21.562], [8.857, 5.155, 23.323], [3.6, 7.338, 18.908], [7.077, 0.504, 17.776], [10.542, 7.657, 18.609], [5.36, 2.713, 23.375], [3.606, 5.112, 21.369], [10.5, 2.232, 18.47], [1.414, 3.709, 19.26], [7.107, 5.113, 21.367], [3.609, 2.39, 21.562], [5.358, 5.154, 23.325], [3.608, 3.861, 22.953], [8.861, 2.714, 23.378], [1.857, 1.278, 21.847], [10.504, 10.404, 17.715], [5.36, 7.964, 23.376], [7.11, 3.861, 22.951], [1.86, 5.156, 23.332], [8.795, 7.609, 18.511], [1.119, 5.732, 17.056], [3.651, 2.368, 18.234], [5.84, 2.349, 17.977], [2.859, 10.176, 12.228], [1.427, 0.057, 16.161], [1.345, 2.152, 16.796], [10.218, 0.343, 14.977], [6.082, 6.118, 12.317], [6.965, 4.072, 17.563], [6.209, 7.707, 15.672], [6.254, 1.504, 14.847], [2.716, 5.841, 16.339], [0.393, 2.176, 14.035], [7.082, 0.02, 15.178], [10.24, 5.962, 14.278], [3.668, 0.227, 13.616], [2.192, 3.314, 14.03], [7.324, 6.773, 17.825], [3.639, 4.463, 15.81]]}, "run_times": ["melt and quench of 2 cells with the learned potential PET-MAD, 64 runs (164 atoms): 1,983 to 5,738 s each on 4 vCPUs (AMD EPYC, Intel Xeon).", "r²SCAN relaxation, 128 runs (164 atoms): 97 to 1,461 s each on 16 vCPUs (AMD EPYC, Intel Xeon).", "HSE06 single point, 4 runs (164 atoms): 412 to 609 s each on 16 vCPUs (AMD EPYC)."]}